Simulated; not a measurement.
{"formula": "Cd5(PO4)3Cl", "space_group": "P6_3/m", "property": "relaxed structure and formation energy", "method": {"name": "r²SCAN", "program": "dft", "known_error": "On oxides and halides in our tests, it missed measured formation enthalpies by 0.07 eV per atom and volumes by 1% on average. Its competing phases and elements may have used any of our builds. Put on one zero, their energies agreed within 0.13 meV per atom in nine of ten, but about one magnetic run in fifty ended in another state."}, "notes": ["A learned potential took the relaxation's first steps, and DFT finished it. No distortion of lower symmetry was looked for, except any that an order of spins or orbitals brings, so the crystal may be unstable against one.", "The hull is built from a list of measured and predicted phases of these elements, in the same method. Most of those were relaxed by a learned potential and then loosely by DFT, which in a few left the potential's cell as it was.", "A label such as Cd1 counts that element's sites, in the structure's order.", "The formation energy is relative to hcp Cd, black P (measured enthalpies usually start from red P or else from white P, which lies higher), O₂ molecules and Cl₂ molecules.", "Our list of phases has no other structure of this formula, so none was compared.", "The gap in r²SCAN is typically 20 to 30% too narrow, by our tests."], "structure": {"cell": {"a": 9.753, "c": 6.493}, "sites": [["Cd", "4f", "1/3", "2/3", 0.0049], ["Cd", "6h", 0.2745, 0.024, 0.25], ["P", "6h", 0.4053, 0.3783, 0.25], ["O", "6h", 0.149, 0.6441, 0.25], ["O", "6h", 0.5429, 0.1334, 0.25], ["O", "12i", 0.0765, 0.3459, 0.5597], ["Cl", "2a", 0, 0, 0.25]], "relaxed_in": "r²SCAN", "before_relaxation": {"source": "a measured one from the Crystallography Open Database", "space_group": "P6_3/m", "cell": {"a": 9.625, "c": 6.504}, "sites": [["Cd", "4f", "1/3", "2/3", 0.0044], ["Cd", "6h", 0.2678, 0.0141, 0.25], ["P", "6h", 0.4035, 0.3762, 0.25], ["O", "6h", 0.1554, 0.6538, 0.25], ["O", "6h", 0.5411, 0.1293, 0.25], ["O", "12i", 0.0828, 0.3438, 0.5631], ["Cl", "2a", 0, 0, 0.25]]}}, "values": {"formation_energy_eV_per_atom": -2.009, "energy_above_hull_meV_per_atom": 0, "cohesive_energy_eV_per_atom": 4.43, "band_gap_eV": 3.0, "gap_is_direct": true, "least_direct_gap_eV": 3.0, "density_g_per_cm3": 5.48, "volume_Å3_per_atom": 12.74, "magnetic_order": "none", "dimensions_of_bonding": 3, "is_polar": false, "nearest_neighbours_Å": {"P–O": 1.53, "Cd–O": 2.23, "Cd–Cl": 2.57}, "neighbours": {"Cd1": "9 O (3 at 2.33, 3 at 2.38 and 3 at 2.90 Å)", "Cd2": "5 O (2 at 2.23, 1 at 2.28 and 2 at 2.47 Å) and 1 Cl at 2.57 Å", "P": "4 O (1 at 1.53, 2 at 1.54 and 1 at 1.57 Å)", "O1": "1 P at 1.53 Å and 2 Cd at 2.33 Å", "O2": "1 P at 1.57 Å and 3 Cd (1 at 2.28 and 2 at 2.38 Å)", "O3": "1 P at 1.54 Å and 3 Cd (1 at 2.23, 1 at 2.47 and 1 at 2.90 Å)", "Cl": "3 Cd at 2.57 Å"}, "shortest_distances_of_other_pairs_Å": {"Cd–Cd": 3.18}, "lowest_mixture_of_other_formulas": [{"formula": "Cd3(PO4)2", "space_group": "P2_1/c", "share_of_atoms": 0.929, "formation_energy_eV_per_atom": -2.045, "structure_is_from": "the Materials Project"}, {"formula": "CdCl2", "space_group": "R-3m", "share_of_atoms": 0.071, "formation_energy_eV_per_atom": -1.378, "structure_is_from": "the Materials Project"}], "energy_above_that_mixture_meV_per_atom": -11}, "measured": ["Measured at an unlisted temperature: a = 9.625 Å and c = 6.504 Å (Zhurnal Strukturnoi Khimii 17, 375, 1976; COD 1527576). The relaxed volume is 2.5% larger. In the measured cell, the relaxed fractional coordinates put every atom within 0.09 Å of its measured place.", "Measured: volume 12.42 Å³/atom (diffraction)."], "notes_on_the_results": {"notes": ["Through its 9 O, Cd1 shares faces with 2 Cd, edges with 3 Cd and 3 P, and corners with 3 Cd and 3 P. Through its 5 O and 1 Cl, Cd2 shares edges with 2 Cd and 1 P, and corners with 8 Cd (Cd–O/Cl–Cd 106 to 124°) and 3 P. Through its 4 O, P shares edges with 3 Cd, and corners with 5 Cd.", "The relaxed crystal is itself among the listed phases, one from the Materials Project, and the Materials Project or the COD lists a sample in its space group.", "No moments survive from a start with parallel spins.", "The band gap is direct, at Γ."]}, "run_times": {"relaxation_and_ground_state": ["The learned potential PET-MAD, first guess at the structure, which DFT may not use (42 atoms): 13 s on 4 vCPUs (AMD EPYC).", "r²SCAN single point, 2 runs (42 atoms): 15 s (96 k-points) and 18 s (36 k-points, spin-polarised) on 16 vCPUs (AMD EPYC).", "r²SCAN relaxation (42 atoms, 36 k-points, 6 steps): 16 s on 16 vCPUs (AMD EPYC).", "r²SCAN single point with band energies, 2 runs (42 atoms, 36 k-points): 12 s (bands at 3 k-points) and 27 s (bands at 52 k-points) on 16 vCPUs (AMD EPYC).", "Together these used 24 vCPU-minutes."]}}